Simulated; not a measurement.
{"material": "amorphous SiO₂/largely crystalline HfO₂ with an oxide layer of 75% Pa and 25% Eu", "family": "dipole layers between amorphous silica and largely crystalline hafnia", "design": {"dopant": "Pa", "codopant": "Eu", "share": 25}, "added_cations_1e14_per_cm2": {"Eu": 1.81, "Pa": 5.44}, "method": "Learned potentials made this structure. NEP89 quenched the two films, and PET-MAD relaxed them, and then, with every mass set to 25 u, melted the middle of the stack at 5000 K, held it at 3200 K for 4.5 ps, cooled it to 1400 K in 9 ps and then to 100 K, and relaxed it. r²SCAN in VASP at 420 eV (PAW, Γ point, dipole correction) then relaxed it for up to 12 steps, towards 0.12 eV/Å. Atoms tagged 0 stayed where the potentials put them, and those tagged 2 moved as one body. A threshold shift is the vacuum step of a blank, which is the same stack with a layer of HfO₂, less this stack's. The learned potential is poor for open 4f shells, so it melted Y in place of Eu, and only the DFT relaxation tells the two apart. There Eu is trivalent, with its 4f electrons held in the core, so their levels are left out of the gap. Our DFT code has no PAW file of Eu, Gd or Yb with 4f in the core, so VASP calculated these cells. The undoped ones are our DFT code's.", "check_against_measurements": "This method missed its check: for six elements, differences between mean shifts were 0.32 V off, where 0.25 was allowed and predicting no change gives 0.44. That supports a large change's direction, and not its size. The other quantities are unchecked. No measured shift was compared for Eu. No measured shift was compared for Pa.", "limits": "There is no silicon channel, gate metal or fixed charge, and the layer was put at the interface by hand. The potentials have no explicit long-range electrostatics. PET-MAD's energies favour large dipoles more than r²SCAN's do, so it probably exaggerates differences between layers. The slab's free faces can set its gap. The melt's height is fixed by an assumed volume for each oxide, which the added thickness mostly repeats.", "note": "This is one small glass. Its step scatters from glass to glass by 0.6 to 1.2 V, depending on the layer, so only the mean of many is a prediction. A state's shares are of its weight inside VASP's PAW spheres, and another division would give other shares.", "zero_of_the_shifts": "The blank only adds HfO₂ to HfO₂, which should shift nothing, yet its vacuum step lies 0.26 ± 0.05 V from that of the stack with no layer, for an unknown cause. So the zero of these shifts is unsure by about that much, and those from the blank were mostly more negative than the measured ones.", "threshold_shift_of_all_cells_V": {"mean": -0.34, "standard_error": 0.055, "cells": 128, "mean_from_the_stack_with_no_layer": -0.075}, "r2SCAN": {"vacuum_step_hafnia_less_silica_eV": -1.504, "slab_gap_eV": 2.39, "highest_filled_state_shares": {"O": 0.93, "Si": 0.0, "Hf": 0.06, "Pa": 0.0, "Eu": 0.01}, "lowest_empty_state_shares": {"O": 0.02, "Si": 0.0, "Hf": 0.01, "Pa": 0.97, "Eu": 0.0}, "threshold_shift_V": -0.44, "largest_force_left_eV_per_angstrom": 0.321, "dopants": {"Eu": {"effective_coordination_number": 5.48, "oxygen_bond_angstrom": 2.324, "share_of_its_oxygens_on_Si": 0.33, "share_of_its_oxygens_on_Hf": 0.67}, "Pa": {"effective_coordination_number": 5.08, "oxygen_bond_angstrom": 2.184, "share_of_its_oxygens_on_Si": 0.35, "share_of_its_oxygens_on_Hf": 0.58}}, "Si_O_Si_bridges": 41, "oxygens_on_one_Si": 14, "O_O_bonds": 0}, "structure_from_the_learned_potentials": {"cell_angstrom": [10.5, 10.5, 30.0], "elements": "O O O O O Si Si O Si Si Si Si O O O O O O Si O O O Si O Si Si O Si Si O O O O O O Si O O O O Si O O O O Si Si Si O O O Si Si Si O O O O O O O Si O O O Si O O Si Si O O Hf Hf O Hf Hf O Hf O O O O O Hf O O O O Hf O O Hf Hf Hf Hf Hf O Hf O O Hf Hf O O O O O O O O Hf O O Hf O Hf O O O O O Hf O O Hf O O O O O Hf O O O O Hf O Hf O O O Hf O O O O O Pa Eu O O Pa O O Pa Pa Pa O O O Pa O O O O O O Eu O", "tags": "11100010101011010011110001001100010111001110101101010011110111000111000021212112221112111112212111112221211122222222222121111112212221112112122211111111111111111111111111", "positions_angstrom": [[7.277, 0.786, 9.751], [0.888, 7.93, 9.437], [8.76, 9.942, 13.314], [3.056, 2.138, 5.427], [9.836, 2.84, 7.72], [6.588, 8.017, 8.677], [9.208, 9.018, 12.075], [6.633, 6.939, 7.473], [2.509, 8.216, 9.371], [5.746, 5.693, 6.985], [6.408, 4.071, 12.344], [9.728, 3.36, 6.166], [9.096, 9.832, 10.691], [2.271, 9.516, 13.344], [7.892, 8.933, 8.522], [2.637, 2.54, 11.23], [4.562, 0.267, 6.595], [6.863, 2.815, 7.66], [7.747, 6.697, 11.04], [0.593, 1.779, 12.732], [7.303, 2.817, 11.635], [6.565, 7.346, 10.129], [1.737, 2.535, 6.261], [1.404, 1.349, 7.337], [3.181, 6.99, 6.84], [0.208, 6.506, 9.946], [0.522, 5.616, 8.669], [4.098, 9.515, 7.461], [8.572, 10.199, 14.899], [0.253, 8.562, 12.104], [2.936, 9.624, 8.613], [5.341, 8.984, 8.35], [10.031, 4.957, 6.291], [1.691, 0.064, 11.028], [1.696, 6.51, 6.439], [1.278, 1.615, 11.252], [2.804, 8.278, 10.989], [1.669, 6.779, 13.602], [3.284, 7.019, 8.475], [5.412, 4.876, 8.346], [3.353, 3.292, 12.482], [0.436, 1.878, 9.857], [7.07, 5.392, 11.669], [1.871, 3.975, 7.029], [3.554, 2.189, 13.712], [6.883, 3.196, 6.065], [1.08, 5.448, 12.819], [1.159, 3.948, 17.572], [3.531, 8.483, 6.338], [10.215, 4.842, 13.377], [0.426, 2.668, 5.305], [1.734, 9.199, 11.853], [5.512, 3.273, 8.46], [0.095, 1.511, 8.293], [9.091, 6.497, 10.139], [5.632, 0.494, 16.264], [0.928, 5.875, 11.24], [0.395, 7.511, 18.76], [6.562, 4.777, 5.936], [5.666, 0.826, 11.939], [4.799, 3.946, 12.103], [8.432, 10.246, 9.285], [9.449, 0.382, 8.195], [4.343, 6.039, 6.26], [8.344, 2.953, 5.458], [6.45, 1.684, 10.805], [5.466, 2.61, 9.908], [7.745, 8.406, 19.07], [0.892, 5.282, 7.131], [4.426, 1.811, 6.218], [4.299, 2.592, 7.641], [5.72, 2.302, 5.37], [7.483, 1.937, 24.265], [8.258, 4.958, 17.47], [2.23, 0.793, 24.684], [0.246, 8.503, 20.609], [3.982, 1.944, 24.264], [6.054, 2.011, 20.484], [3.953, 10.424, 17.264], [2.227, 6.047, 24.692], [0.479, 3.197, 22.686], [9.23, 8.487, 24.634], [8.125, 3.591, 16.03], [4.261, 8.473, 16.441], [4.023, 5.644, 20.237], [5.734, 0.793, 24.688], [6.39, 5.902, 16.792], [5.38, 7.192, 20.619], [2.015, 1.858, 20.827], [7.428, 3.58, 20.423], [7.932, 0.512, 17.893], [0.477, 5.722, 22.877], [3.977, 7.197, 24.262], [1.818, 0.625, 19.24], [9.23, 9.854, 23.155], [4.071, 2.594, 20.554], [7.564, 7.191, 20.661], [5.046, 9.11, 13.864], [7.142, 1.96, 16.801], [2.099, 5.243, 17.99], [9.227, 6.045, 24.695], [0.479, 1.94, 24.265], [5.731, 9.858, 23.159], [5.698, 9.829, 21.1], [5.729, 6.049, 24.691], [2.151, 9.705, 20.974], [5.344, 9.313, 18.565], [0.096, 10.009, 18.938], [7.482, 0.472, 22.867], [5.729, 3.235, 24.639], [9.231, 3.232, 24.647], [2.229, 9.861, 23.156], [2.226, 8.488, 24.628], [0.479, 8.448, 22.675], [7.48, 7.194, 24.264], [0.479, 0.475, 22.869], [9.229, 4.604, 23.172], [7.489, 3.195, 22.686], [5.726, 8.489, 24.634], [8.753, 7.007, 17.033], [3.98, 8.449, 22.676], [4.286, 6.507, 18.269], [2.293, 7.288, 18.08], [7.427, 3.281, 18.42], [7.541, 5.575, 19.459], [0.176, 2.986, 20.643], [2.56, 4.436, 21.03], [7.484, 8.444, 22.678], [3.979, 5.721, 22.879], [5.601, 4.484, 21.095], [3.983, 0.475, 22.872], [5.73, 4.609, 23.169], [2.232, 3.234, 24.639], [1.481, 8.028, 16.352], [4.239, 3.909, 19.007], [2.839, 9.237, 18.626], [0.478, 7.196, 24.261], [5.305, 2.973, 16.427], [4.105, 8.834, 20.407], [9.228, 0.788, 24.685], [9.007, 1.983, 20.408], [7.482, 5.721, 22.878], [2.227, 4.608, 23.168], [3.982, 3.197, 22.682], [7.795, 1.144, 14.901], [10.062, 10.164, 15.6], [9.241, 9.727, 21.094], [3.815, 1.107, 19.062], [3.003, 7.937, 14.672], [7.515, 0.258, 20.034], [10.43, 2.351, 15.329], [2.152, 3.383, 16.378], [9.732, 8.768, 17.366], [9.303, 4.386, 21.073], [3.332, 0.108, 15.253], [6.258, 7.905, 17.331], [4.254, 4.602, 16.864], [1.545, 1.409, 15.043], [3.718, 6.03, 15.422], [0.984, 2.779, 18.734], [2.345, 4.428, 13.012], [5.205, 0.54, 14.039], [8.203, 7.755, 12.171], [1.973, 0.728, 17.149], [10.191, 4.574, 17.447], [9.462, 7.069, 20.979], [6.785, 3.9, 13.864], [2.682, 7.196, 20.219], [8.901, 3.251, 13.962], [7.771, 9.069, 15.773]]}, "structure_after_r2SCAN": {"cell_angstrom": [10.5, 10.5, 30.0], "elements": "O O O O O Si Si O Si Si Si Si O O O O O O Si O O O Si O Si Si O Si Si O O O O O O Si O O O O Si O O O O Si Si Si O O O Si Si Si O O O O O O O Si O O O Si O O Si Si O O Hf Hf O Hf Hf O Hf O O O O O Hf O O O O Hf O O Hf Hf Hf Hf Hf O Hf O O Hf Hf O O O O O O O O Hf O O Hf O Hf O O O O O Hf O O Hf O O O O O Hf O O O O Hf O Hf O O O Hf O O O O O Pa Eu O O Pa O O Pa Pa Pa O O O Pa O O O O O O Eu O", "tags": "11100010101011010011110001001100010111001110101101010011110111000111000021212112221112111112212111112221211122222222222121111112212221112112122211111111111111111111111111", "positions_angstrom": [[7.338, 0.78, 9.633], [0.925, 7.969, 9.433], [8.987, 10.089, 13.32], [3.056, 2.138, 5.427], [9.836, 2.84, 7.72], [6.588, 8.017, 8.677], [9.365, 9.114, 12.093], [6.633, 6.939, 7.473], [2.54, 8.238, 9.386], [5.746, 5.693, 6.985], [6.623, 4.035, 12.202], [9.728, 3.36, 6.166], [9.193, 9.86, 10.676], [2.536, 9.75, 13.373], [7.892, 8.933, 8.522], [2.779, 2.68, 11.115], [4.562, 0.267, 6.595], [6.863, 2.815, 7.66], [7.88, 6.756, 11.13], [0.643, 2.152, 12.576], [7.496, 3.056, 11.175], [6.688, 7.295, 10.143], [1.737, 2.535, 6.261], [1.404, 1.349, 7.337], [3.181, 6.99, 6.84], [0.326, 6.526, 9.957], [0.522, 5.616, 8.669], [4.098, 9.515, 7.461], [9.139, 10.48, 14.882], [0.421, 8.678, 12.189], [2.936, 9.624, 8.613], [5.341, 8.984, 8.35], [10.031, 4.957, 6.291], [1.758, 0.224, 11.129], [1.696, 6.51, 6.439], [1.381, 1.797, 11.179], [2.886, 8.419, 10.985], [2.324, 7.054, 13.478], [3.284, 7.019, 8.475], [5.412, 4.876, 8.346], [3.586, 3.443, 12.306], [0.502, 1.936, 9.811], [7.342, 5.477, 11.983], [1.871, 3.975, 7.029], [3.89, 2.363, 13.529], [6.883, 3.196, 6.065], [1.532, 5.778, 12.8], [1.909, 4.392, 17.366], [3.531, 8.483, 6.338], [10.672, 5.301, 13.48], [0.426, 2.668, 5.305], [1.896, 9.349, 11.928], [5.512, 3.273, 8.46], [0.095, 1.511, 8.293], [9.234, 6.487, 10.277], [6.302, 0.968, 16.127], [1.22, 6.03, 11.203], [1.253, 7.915, 18.652], [6.562, 4.777, 5.936], [6.041, 0.992, 11.904], [5.027, 4.11, 11.905], [8.482, 10.214, 9.274], [9.449, 0.382, 8.195], [4.343, 6.039, 6.26], [8.344, 2.953, 5.458], [6.625, 1.783, 10.624], [5.43, 2.536, 9.864], [8.619, 8.862, 18.927], [0.892, 5.282, 7.131], [4.426, 1.811, 6.218], [4.299, 2.592, 7.641], [5.72, 2.302, 5.37], [8.362, 2.492, 24.103], [9.013, 5.366, 17.222], [3.109, 1.349, 24.523], [1.122, 8.973, 20.481], [4.861, 2.499, 24.103], [6.881, 2.58, 20.328], [4.689, 10.809, 17.156], [3.106, 6.602, 24.531], [1.359, 3.752, 22.524], [10.109, 9.042, 24.472], [8.703, 4.052, 15.752], [4.958, 8.846, 16.416], [4.887, 6.141, 20.169], [6.614, 1.348, 24.526], [7.091, 6.271, 16.653], [6.256, 7.75, 20.374], [2.838, 2.391, 20.685], [8.299, 4.099, 20.252], [8.721, 1.028, 17.728], [1.357, 6.278, 22.716], [4.857, 7.752, 24.101], [2.601, 1.095, 19.171], [10.11, 10.41, 22.994], [4.898, 3.053, 20.419], [8.431, 7.633, 20.526], [5.486, 9.504, 13.777], [7.864, 2.405, 16.669], [2.866, 5.704, 17.74], [10.107, 6.6, 24.534], [1.358, 2.495, 24.104], [6.61, 10.413, 22.998], [6.523, 10.384, 20.95], [6.609, 6.604, 24.53], [2.993, 10.227, 20.844], [6.142, 9.787, 18.427], [0.926, 10.394, 18.776], [8.362, 1.027, 22.706], [6.608, 3.791, 24.478], [10.11, 3.787, 24.486], [3.108, 10.416, 22.994], [3.106, 9.043, 24.466], [1.358, 9.004, 22.514], [8.36, 7.749, 24.103], [1.358, 1.03, 22.708], [10.109, 5.159, 23.011], [8.368, 3.75, 22.525], [6.605, 9.045, 24.472], [9.511, 7.385, 16.907], [4.86, 9.004, 22.514], [5.088, 6.904, 18.158], [3.152, 7.764, 17.958], [8.291, 3.743, 18.25], [8.401, 6.075, 19.25], [1.036, 3.564, 20.505], [3.385, 4.984, 20.905], [8.364, 8.999, 22.516], [4.858, 6.277, 22.718], [6.526, 5.088, 20.946], [4.862, 1.03, 22.71], [6.609, 5.165, 23.008], [3.111, 3.79, 24.478], [2.217, 8.48, 16.27], [5.007, 4.405, 18.934], [3.614, 9.694, 18.534], [1.357, 7.751, 24.1], [6.017, 3.39, 16.51], [4.959, 9.37, 20.288], [10.108, 1.344, 24.524], [9.874, 2.555, 20.258], [8.361, 6.276, 22.717], [3.106, 5.163, 23.007], [4.861, 3.752, 22.521], [8.496, 1.474, 14.863], [10.695, 10.441, 15.419], [10.179, 10.265, 20.956], [4.601, 1.521, 18.982], [3.692, 8.324, 14.533], [8.405, 0.751, 19.895], [11.072, 2.706, 15.252], [2.895, 3.741, 16.209], [10.551, 9.093, 17.271], [10.152, 4.948, 20.914], [3.976, 0.467, 15.183], [6.98, 8.242, 17.328], [4.964, 5.027, 16.779], [2.161, 1.687, 15.066], [4.433, 6.474, 15.311], [1.769, 3.301, 18.594], [2.655, 4.595, 12.91], [5.835, 1.01, 13.975], [8.317, 7.886, 12.205], [2.727, 1.176, 17.105], [10.941, 4.982, 17.153], [10.3, 7.601, 20.894], [6.882, 3.279, 13.616], [3.557, 7.695, 20.088], [9.537, 3.472, 13.731], [8.362, 9.432, 15.874]]}, "run_times": ["melt and quench of 2 cells with the learned potential PET-MAD, 64 runs (170 atoms): 2,748 to 5,863 s each on 4 vCPUs (AMD EPYC, Intel Xeon).", "r²SCAN relaxation in VASP, 128 runs (170 atoms): 1,240 to 6,112 s each on 16 vCPUs (AMD EPYC, Intel Xeon).", "HSE06 single point in VASP, 4 runs (170 atoms): 1,778 to 3,280 s each on 16 vCPUs (AMD EPYC)."]}